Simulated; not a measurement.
{"formula": "C14H12O4", "space_group": "P-1", "property": "orbital make-up of the electronic states", "method": {"name": "r²SCAN+rVV10, with Löwdin's projections of the states", "program": "our DFT code", "known_error": "In our tests on 61 crystals, our DFT code and VASP agreed within 0.05 eV on a centre and 1 point on a share nine times in ten, but another choice of orbitals often changes a share by 10 to 60% of itself, and typically moves a centre by 0.1 eV, or by 0.3 for an early metal's d and 0.7 for a metal's p."}, "notes": ["Our DFT code projects the states on free atoms' orbitals, made orthogonal by Löwdin's method, and our own script averages over energy, so counts and shares are approximate.", "A shell's centre is the mean energy of the middle 80% of its filled states, over all its element's atoms, and its marks are the means around their 10% and 90% points. Its count includes its share of the bonds, so a formally empty shell has one too.", "Energies are from the valence-band top, and states are counted down to −12 eV. A shell may have gaps between its marks, so its centre is a mean and needn't be a level. Weight in a distant band can pull a mark far out, and the centre too.", "The shares of the highest filled and the lowest empty state are means over any states that are degenerate with them. Those within 0.3 eV can differ, since a flatter band nearby can outweigh that state.", "The rest of the states lies in shells that aren't named, such as most elements' outer s, or in no orbital, as between the atoms.", "The remaining notes are on the crystal's structure and ground state.", "In a crystal of molecules, the gap in r²SCAN+rVV10 was typically 35 to 45% narrower than by G₀W₀ in our tests."], "caution": "Some of these results are doubtful; see the notes after them.", "structure": {"cell": {"a": 5.654, "b": 9.14, "c": 10.836, "alpha": 97.67, "beta": 94.01, "gamma": 102.13}, "sites": [["C", "2i", 0.0344, 0.1486, 0.2817], ["C", "2i", 0.0684, 0.9625, 0.8188], ["C", "2i", 0.1023, 0.8218, 0.6198], ["C", "2i", 0.2222, 0.4782, 0.1384], ["C", "2i", 0.2802, 0.5702, 0.2525], ["C", "2i", 0.29, 0.2817, 0.9754], ["C", "2i", 0.3074, 0.0458, 0.8234], ["C", "2i", 0.3379, 0.9056, 0.6204], ["C", "2i", 0.3658, 0.3767, 0.0976], ["C", "2i", 0.3732, 0.5402, 0.7086], ["C", "2i", 0.424, 0.1584, 0.9363], ["C", "2i", 0.4381, 0.0164, 0.7221], ["C", "2i", 0.431, 0.6315, 0.8243], ["C", "2i", 0.485, 0.5617, 0.3309], ["H", "2i", 0.0406, 0.0149, 0.1052], ["H", "2i", 0.0305, 0.6831, 0.2285], ["H", "2i", 0.0936, 0.7038, 0.4537], ["H", "2i", 0.0624, 0.4838, 0.0801], ["H", "2i", 0.2193, 0.2132, 0.2842], ["H", "2i", 0.2188, 0.5481, 0.6468], ["H", "2i", 0.3051, 0.34, 0.5208], ["H", "2i", 0.3172, 0.7097, 0.8516], ["H", "2i", 0.4435, 0.8814, 0.5435], ["H", "2i", 0.3897, 0.7871, 0.0777], ["H", "2i", 0.3772, 0.9197, 0.2777], ["H", "2i", 0.444, 0.1016, 0.0182], ["O", "2i", 0.0017, 0.2945, 0.4739], ["O", "2i", 0.1167, 0.2994, 0.908], ["O", "2i", 0.1497, 0.6722, 0.2956], ["O", "2i", 0.4717, 0.3471, 0.5588]], "relaxed_in": "r²SCAN+rVV10", "starting_structure": "a measured one from the Crystallography Open Database"}, "values": {"filled_shells": {"C 2p": {"electrons_per_atom": 2.7, "centre_eV": -4.94, "lower_mark_eV": -9.5, "upper_mark_eV": -0.8}, "H 1s": {"electrons_per_atom": 0.6, "centre_eV": -6.16, "lower_mark_eV": -10.1, "upper_mark_eV": -3.1}, "O 2p": {"electrons_per_atom": 4.6, "centre_eV": -4.88, "lower_mark_eV": -9.4, "upper_mark_eV": -1.1}}, "shares_within_0.3_eV_of_the_valence_band_top_percent": {"C 2p": 69, "O 2p": 28, "H 1s": 1, "the rest": 1}, "shares_within_0.3_eV_of_the_conduction_band_bottom_percent": {"C 2p": 70, "O 2p": 22, "H 1s": 5, "the rest": 4}, "shares_of_the_highest_filled_state_percent": {"C 2p": 71, "O 2p": 26, "H 1s": 1, "the rest": 1}, "shares_of_the_lowest_empty_state_percent": {"C 2p": 70, "O 2p": 21, "H 1s": 5, "the rest": 4}}, "ground_state": {"method": "r²SCAN+rVV10", "program": "our DFT code", "energy_above_hull_meV_per_atom": 194, "magnetic_order": "none"}, "notes_on_the_results": {"notes": ["What a shell has below the lowest energy that is counted, as in the 2s bands of N, O and F, is left out, so its count can be short. That limit may run through a band here, so the marks and centres of H 1s may depend on it.", "The remaining notes are on the crystal's structure and ground state.", "Its volume ends 6% smaller than in the measured structure from which it began. The calculation leaves out thermal and zero-point expansion."]}, "run_times": {"this_property": ["Our DFT code, r²SCAN+rVV10 single point with density of states (60 atoms, 45 k-points, 420-point k-mesh for the density of states): 2.3 min on 16 vCPUs (AMD EPYC)."]}}